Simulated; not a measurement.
{"formula": "LaVO4", "space_group": "I4_1/a", "property": "elastic stiffness", "method": {"name": "r²SCAN, from the stresses under strains of about 1% with the atoms relaxed, at 0 K", "program": "dft", "known_error": "In our tests of r²SCAN on semiconductors and insulators without moments, the bulk modulus was typically 6% from the measured one (167 crystals), and the shear modulus 4%, mostly too high (57)."}, "notes": ["The constants are the independent ones, in Voigt's notation, with x along a and y in the plane of a and b.", "The first three moduli are a polycrystal's, as Hill's means of Reuss's and Voigt's bounds, and they give the sound speeds and the Debye temperature. The hydrostatic bulk modulus is a single crystal's, in the limit of zero pressure. The minimum conductivity is Cahill's estimate of what vibrations alone would carry in the same solid fully disordered, at high temperature, and isn't the crystal's.", "An elastically stable crystal can still have unstable vibrations.", "The remaining notes are on the crystal's structure and ground state.", "In our tests on thirteen oxides of pentavalent V, the gap in r²SCAN was from 13% narrower than the measured one to 30% wider, and more often wider."], "caution": "The crystal's structure or ground state is in some doubt; see the notes after the results.", "values": {"bulk_modulus_GPa": 135, "shear_modulus_GPa": 47.9, "young_modulus_GPa": 129, "poisson_ratio": 0.34, "elastically_stable": true, "elastic_constants_GPa": {"C11": 201, "C12": 115, "C13": 99.8, "C33": 188, "C44": 51.0, "C66": 59.7, "C16": -23.4}, "density_g_per_cm3": 5.22, "hydrostatic_bulk_modulus_GPa": 135, "bulk_modulus_bounds_GPa": [135, 135], "shear_modulus_bounds_GPa": [45.2, 50.7], "universal_anisotropy_index": 0.61, "bulk_over_shear_modulus": 2.82, "young_moduli_along_x_y_z_GPa": [102, 102, 125], "linear_compressibilities_along_x_y_z_per_TPa": [2.24, 2.24, 2.94], "longitudinal_sound_speed_km_per_s": 6.17, "transverse_sound_speed_km_per_s": 3.03, "mean_sound_speed_km_per_s": 3.4, "debye_temperature_K": 426, "minimum_lattice_thermal_conductivity_W_per_m_K": 1.2}, "measured": ["Measured on LaVO4 (P21/c): bulk modulus 99 GPa (equation of state).", "Measured on LaVO4 (P21/c): bulk modulus 106 GPa (equation of state)."], "structure": {"origin_choice": 2, "cell": {"a": 5.199, "c": 11.951}, "sites": [["La", "4a", 0, 0.25, 0.125], ["V", "4b", 0, 0.25, 0.625], ["O", "16f", 0.1269, 0.0022, 0.7025]], "relaxed_in": "r²SCAN", "starting_structure": "a calculated one from the Alexandria database"}, "ground_state": {"method": "r²SCAN", "program": "dft", "energy_above_hull_meV_per_atom": 18, "magnetic_order": "none"}, "notes_on_the_results": {"notes": ["The remaining notes are on the crystal's structure and ground state.", "The crystal lies 18 meV per atom above another structure of this formula, one from the Materials Project in space group I4_1/amd.", "Another structure of this formula, a measured one (COD 2300278) in space group P2_1/c, lies 8 meV per atom below the crystal."]}, "run_times": {"this_property": ["r²SCAN relaxation in a fixed cell for the elastic constants, 5 runs (12 atoms, 128 k-points): from 6 s (1 step) to 16 s (5 steps) on 16 vCPUs (AMD EPYC), summing to 61 s."]}}